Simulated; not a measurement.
{"formula": "SrRhPtSi2", "space_group": "I-4m2", "property": "optical response and colour of a metal", "method": {"name": "r²SCAN", "program": "dft", "known_error": "In our tests on 21 metals, its reflectance near 633 nm missed the measured one by 4 percentage points in the median, but by 19 to 28 in copper, TiN and AuAl₂, and in an earlier test by 38 in VN."}, "notes": ["The spectrum is that of independent particles, without local fields or spin–orbit coupling. The free electrons' damping isn't calculated, but taken as 0.1 eV. The transitions between bands are smeared by 0.1 eV, and their lifetimes, which would smooth peaks and dips, are left out.", "A reflectance is a flat surface's at normal incidence, and the colour is that of its mirror reflection in daylight. They and ε are means over polarisations. The film is free-standing and has that mean ε, and the sunlight is AM1.5G. The sphere is far smaller than the wavelength, and a value for a range is a mean over photon energy. The dip is the lowest clear local minimum from 390 to 750 nm, and its place is only rough.", "The lowest plasmon is taken as the first energy at which ε₁ rises through zero with an ε₂ under 2, or under 5 if that zero is sharp. The strongest peak of energy loss can lie far higher. Over 8 eV ε₁ often grazes zero, so the plasmon can be many eV wide, and another zero could have counted. Its energy hasn't been tested against measurement."], "values": {"unscreened_plasma_energy_of_free_electrons_eV": 4.16, "least_unscreened_plasma_energy_over_polarisations_eV": 4.03, "polarisation_of_plasmon_and_onset": "none, as they are those of the mean ε", "lowest_plasmon_eV": 15.76, "interband_onset_eV": null, "reflectance_percent": {"450 nm": 38, "550 nm": 41, "633 nm": 53, "650 nm": 56}, "permittivity_at_633_nm": {"ε1": -4.2, "ε2": 12}, "dip_in_reflectance": {"wavelength_nm": 420, "reflectance_percent": 38}, "interband_ε2": {"0.5 eV": 47, "0.75 eV": 34, "1 eV": 28, "1.25 eV": 19, "1.5 eV": 16, "2 eV": 10, "3 eV": 10, "5 eV": 5.1}, "plasmonic_quality_−ε1/ε2_at_633_nm": 0.36, "colour_CIELAB": {"L*": 71, "a*": 6, "b*": 5, "C*": 8}, "sunlight_absorbed_by_an_opaque_piece_percent": 45, "daylight_through_a_10_nm_film_percent": 41, "width_of_hyperbolic_range_eV": 0.0, "absorption_of_a_small_sphere_in_water_um2_per_um3": {"400 to 700 nm": 21, "700 to 1350 nm": 6.8}, "mean_interband_ε2_from_800_to_2500_nm": 27}, "structure": {"cell": {"a": 4.141, "c": 10.449}, "sites": [["Sr", "2a", 0, 0, 0], ["Rh", "2c", 0, 0.5, 0.25], ["Pt", "2d", 0, 0.5, 0.75], ["Si", "4e", 0, 0, 0.3726]], "relaxed_in": "r²SCAN", "starting_structure": "a calculated one from the Alexandria database"}, "ground_state": {"method": "r²SCAN", "program": "dft", "energy_above_hull_meV_per_atom": 58, "magnetic_order": "none"}, "notes_on_the_results": {"notes": ["The free electrons' plasma energy is 4.16 eV (4.0 across c and 4.4 along c). The mean ε₁ first rises through zero at 2.19 eV, but with an ε₂ of 9.6 that is too damped to count as a plasmon. The lowest zero that is sharp, or has little loss, is the plasmon at 15.76 eV.", "Up to 8 eV, the mean ε₂ of the transitions between bands has a local peak of 6.4 at 5.5 eV. It is already over 1 at 0.3 eV, the lowest energy that is looked at, so no onset is given. A clear window, in which it stays under 1 just above the plasmon, is looked for only where the plasmon lies under 5 eV.", "At 633 nm, depending on the polarisation, it reflects 55% across c and 50% along c, a contrast of 4 points by the unrounded values.", "Between 0.5 and 5 eV, a small sphere of it in water absorbs with its most prominent peak at 4.49 eV, where its cross-section for each volume is 64 μm² per μm³ and ε is −0.91 + 5.6i for the polarisation that absorbs most. The sphere's plasmon needs ε₁ near −3.5 and a small ε₂.", "From 3.33 eV to 4.85 eV, ε₁ is negative for one polarisation and positive for another, and that is the widest of several such stretches. But to count as hyperbolic it has to be larger in size than ε₂ in both, and no such range is 0.05 eV wide. Within that stretch it comes nearest at 3.94 eV, where ε is −1.9 + 9.6i across c and 2.0 + 9.6i along c."]}, "run_times": {"this_property": ["r²SCAN single point with independent-particle optics (5 atoms, 864 k-points, 70 bands, k·p interpolation between the k-points): 63 s on 4 vCPUs (AMD EPYC)."]}}